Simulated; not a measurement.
{"formula": "VO(AsO4)", "space_group": "Pnma", "property": "vacancy", "of": {"defect": "O vacancy", "charge": 0}, "method": {"name": "r²SCAN supercell, relaxed in a fixed cell", "program": "dft", "known_error": "In 25 pure metals the vacancy's energy was 0.3 eV from the measured one on average and up to 1.1 eV off, and O's in twelve oxides 0.8 eV and up to 1.9; no alloy or metallic compound was checked, and of magnetic compounds only two oxides, whose O vacancies were 0.3 and 0.9 eV too high."}, "notes": ["Only the neutral defect was calculated, though in a crystal with a gap a charged one may cost less.", "An element's sites are numbered in the order in which the structure lists them.", "The remaining notes are on the crystal's structure and ground state.", "In our tests on thirteen oxides of pentavalent V, the gap in r²SCAN was from 13% narrower than the measured one to 30% wider, and more often wider."], "structure": {"cell": {"a": 7.812, "b": 6.337, "c": 7.328}, "sites": [["V", "4c", 0.1714, 0.25, 0.2364], ["As", "4c", 0.3805, 0.25, 0.6184], ["O", "4c", 0.0632, 0.25, 0.0027], ["O", "4c", 0.2016, 0.25, 0.4871], ["O", "4c", 0.3627, 0.25, 0.1696], ["O", "8d", 0.1207, 0.5401, 0.2572]], "relaxed_in": "r²SCAN", "starting_structure": "a calculated one from the Materials Cloud three-dimensional crystals database, as copied in the data set Massive Atomic Diversity"}, "values": {"formation_energy_with_its_atom_put_in_its_element_eV": null, "element_as": null, "change_of_net_moment_muB": null}, "ground_state": {"method": "r²SCAN", "program": "dft", "energy_above_hull_meV_per_atom": 0, "magnetic_order": "none"}, "notes_on_the_results": {"notes": ["Its energy isn't settled. Of the 73 atoms over 5.1 Å away, it moves 1 by more than the 0.5 Å that is allowed. The largest such move is V's 0.56 Å, so the supercell may be too small for it, or the crystal unstable. In a supercell of 112 atoms that repeats every 12.4 Å, the calculation gave 1.92 eV for the vacancy on O3, against O₂ molecules. The cell's net moment changed by 2.00 μB. A lone vacancy's energy in this crystal may be very different, so nothing here counts as a value. A learned potential (PET-OMat) gave DFT its first guess."]}, "run_times": {"this_property": ["The learned potential PET-OMat, relaxations of a supercell with a vacancy (111 atoms, 4 defect positions): 6.7 min on 16 vCPUs (AMD EPYC).", "r²SCAN relaxation in a fixed cell, 8 runs (4 k-points): from 41 s (111 atoms, 7 steps) to 2.8 min (111 atoms, spin-polarised, 12 steps) on 16 vCPUs (AMD EPYC), summing to 11 min.", "r²SCAN single point, 20 runs (111 atoms): from 25 s (4 k-points) to 2.4 min (16 k-points, spin-polarised) on 16 vCPUs, summing to 20 min.", "r²SCAN single point, 2 runs (28 atoms): 11 s (16 k-points) and 19 s (64 k-points) on 4 vCPUs (AMD EPYC).", "Together these used 10 vCPU-hours.", "Its runs, timed or not, include those on the perfect crystal, but not any shared ones behind its element's energy."]}}